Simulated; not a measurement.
{"property": "adsorption energy", "adsorbate": "[Cu(iPr-amd)]2", "adsorbate_name": "(N,N'-diisopropylacetamidinato)copper dimer", "adsorbate_formula": "C16H34Cu2N4", "surface": "bare Cu(111)", "definition": "The energy of the slab with one adsorbate, less those of the relaxed clean slab and the free adsorbate, so that a negative one means binding. It has no zero-point, thermal or spin–orbit term.", "method": "Plane-wave PAW DFT, with a dipole correction and Gaussian smearing of 0.2 eV, extrapolated to none. r²SCAN+rVV10 relaxed the slabs at a cutoff of 570 eV with a shifted 2×2 mesh, and their energies are single points with a shifted 3×3 mesh. rev-vdW-DF2 and vdW-DF2 each relaxed the lowest structure and its references again, with no search of its own (so a looser form may be lower in it) and with the slab scaled to its own lattice, at 510 eV (570 for vdW-DF2). The free adsorbate is in a box, at Γ with 0.01 eV of smearing, relaxed from a conformer that the learned potential OrbMol chose. The DFT code's cutoffs are the middle of a smooth edge, and its single points have its search for lower electronic states. The slab's runs have no spin.", "slab": "The slab was cut from the bulk crystal, with 4 atomic layers. The lowest 2 are held at the bulk's places. Its pattern was then repeated in a wider cell. Its cell has 108 Cu, and one adsorbate on one side, which is 0.67 per nm².", "search": "The learned potential PET-MAD with D3 and another learned potential proposed poses from 240 starts and 48 further moves. DFT took a few steps in 10 trials, and went on to relax 3. The search was for the whole molecule, and didn't look for its reactions, whose products may lie much lower. Starts were put in contact, so a barrier may lie between the gas and a structure here.", "known_errors": "Against 16 measured energies of NH₃ and small organic molecules on Cu, Ag, Au and Pt, r²SCAN+rVV10 failed our check. It missed them by 0.22 eV on average (31% of their mean), always binding too strongly, and changes between like cases by 0.22 eV (42%). The other methods' errors in the energies were 11% in rev-vdW-DF2, 34% in vdW-DF2 and 55% in RPBE (4 cases). None of those adsorbates had Cu. Against the RPA on its own structures, on Cu, Ru, Mo and TiN, r²SCAN+rVV10 bound molecules more strongly by 0.42 eV on average (44%, in 38 cases), and atoms and radicals by 0.45 eV (12%, in 17). rev-vdW-DF2 did so by 21% and 13%. In 70 random cases, two searches that were at least as thorough as this one differed by over 0.05 eV in five (by up to 1.2 eV, or about 50%), and in a sixth only one of them found a minimum with the molecule whole. So a lower structure is missed in a few per cent or more. In 25 cases, 1.3 to 2 times the area moved the energy by 0.02 eV on average (1%), and 0.19 at most. On ten metallic faces two more held layers moved CO's and O's energies by 0.06 eV on average (2%), and by 0.13 at most.", "adsorption_energy_eV": {"r²SCAN+rVV10": -2.84, "rev-vdW-DF2": -2.02, "vdW-DF2": -1.25}, "agreement": "The 3 functionals agree on the sign. They span 1.59 eV, or 56% of r²SCAN+rVV10's value.", "log10_of_the_desorption_rate_per_s": {"about": "Only an estimate, which takes the binding energy for the barrier. Its prefactor of 1e16 per second is assumed, and could be off by two or three powers of ten. Each 0.1 eV of error in the energy is about another, and r²SCAN+rVV10 mostly binds too strongly, so the true rate is probably higher, and may lie outside the range. A reaction may come first.", "150 °C": {"r²SCAN+rVV10": -18, "range_over_the_functionals": [-18, 1]}, "300 °C": {"r²SCAN+rVV10": -9, "range_over_the_functionals": [-9, 5]}}, "in_r²SCAN+rVV10": {"geometry": {"about": "A bond here is a distance within 0.4 Å of the sum of two covalent radii, or 0.3 Å with H.", "binding": "1 of its Cu is bonded to 3 Cu of the surface; 1 of its Cu is bonded to 2 Cu of the surface; 2 of its N are each bonded to 1 Cu of the surface.", "bonds_to_the_surface": {"adsorbate Cu (which had bonds to 2 N) to surface Cu": {"ang": [2.53, 2.53, 2.56, 2.57, 3.03], "bond_index_ICOBI": [0.11, 0.11, 0.11, 0.11, 0.04]}, "adsorbate N (which had bonds to 2 C and 1 Cu) to surface Cu": {"ang": [2.3, 2.3], "bond_index_ICOBI": [0.13, 0.13]}}, "height_of_its_lowest_Cu_over_the_outermost_Cu_ang": 2.17, "its_most_changed_bonds_free_and_adsorbed_ang": {"Cu–N": [[1.864, 1.956], [1.864, 1.954], [1.864, 1.943], [1.864, 1.942]], "C–N": [[1.333, 1.373], [1.333, 1.373], [1.464, 1.494], [1.464, 1.494]], "C–C": [[1.527, 1.513], [1.527, 1.515], [1.525, 1.513], [1.525, 1.515]]}, "largest_move_in_the_slab_but_for_H_ang": {"Cu": 0.26}, "shortest_distance_to_its_periodic_images_ang": 3.22}, "parts_of_the_energy_eV": {"straining_the_slab": 0.29, "straining_the_adsorbate": 1.67, "between_its_periodic_images_without_the_slab": -0.05, "joining_the_two_in_those_shapes": -4.75}, "rVV10's_term_within_the_whole_eV": -1.76, "bader_charges_e": {"net_on_the_adsorbate's_atoms": -0.06, "at_its_closest_bonds_before_and_after": {"adsorbate N (which had bonds to 2 C and 1 Cu)": [-1.24, -1.16], "adsorbate Cu (which had bonds to 2 N)": [0.54, 0.54], "surface Cu": [-0.03, -0.07]}}, "dipole_of_the_free_adsorbate_debye": 0.01, "work_function_clean_and_covered_eV": [4.94, 3.27], "d_band_centre_of_the_clean_site_from_the_fermi_level_eV": {"Cu": -2.6}, "other_relaxed_structures": [{"binding": "2 of its Cu are each bonded to 3 Cu of the surface; 1 of its N is bonded to 1 Cu of the surface.", "closest_bonds": ["adsorbate Cu (which had bonds to 2 N) to surface Cu, 2.51 Å", "adsorbate Cu (which had bonds to 2 N) to surface Cu, 2.53 Å"], "energy_from_the_same_zero_eV": -2.76}, {"binding": "1 of its Cu is bonded to 2 Cu of the surface; 1 of its Cu is bonded to 1 Cu of the surface.", "closest_bonds": ["adsorbate Cu (which had bonds to 2 N) to surface Cu, 2.56 Å", "adsorbate Cu (which had bonds to 2 N) to surface Cu, 2.57 Å"], "energy_from_the_same_zero_eV": -2.55}], "structure": {"about": "In Å, from the slab's nearest atom, with z along the outward normal.", "cell_ang": [[13.081, 0.0, 0.0], [-6.541, 11.329, 0.0], [0.0, 0.0, 30.0]], "adsorbate": ["Cu -2.20 -2.57 2.22", "C -0.62 -7.41 3.22", "C 0.27 -6.20 3.41", "C 0.56 -6.06 4.91", "N -0.38 -4.97 2.89", "C 0.31 -3.84 2.89", "C 1.79 -3.82 3.21", "N -0.28 -2.64 2.58", "C 0.24 -1.52 3.41", "C -0.15 -0.16 2.90", "C -0.25 -1.72 4.85", "H -0.06 -8.32 3.45", "H -0.97 -7.50 2.19", "H -1.49 -7.36 3.88", "H 1.20 -6.38 2.86", "H 1.27 -5.28 5.15", "H -0.37 -5.85 5.44", "H 0.96 -7.01 5.29", "H 2.00 -3.50 4.23", "H 2.24 -4.80 3.06", "H 2.29 -3.12 2.53", "H 1.34 -1.55 3.41", "H 0.45 0.12 2.03", "H 0.04 0.60 3.66", "H -1.21 -0.10 2.63", "H -1.34 -1.64 4.88", "H 0.17 -0.95 5.51", "H 0.02 -2.70 5.24", "Cu -2.20 -5.03 2.22", "C -4.97 -1.53 4.91", "C -4.67 -1.40 3.41", "C -3.78 -0.19 3.23", "N -4.02 -2.63 2.90", "C -4.71 -3.76 2.90", "C -6.19 -3.78 3.21", "N -4.12 -4.96 2.58", "C -4.65 -6.08 3.42", "C -4.15 -5.89 4.86", "C -4.25 -7.45 2.90", "H -5.38 -0.59 5.28", "H -5.68 -2.32 5.14", "H -4.04 -1.74 5.45", "H -5.60 -1.22 2.85", "H -3.43 -0.10 2.19", "H -2.91 -0.24 3.88", "H -4.34 0.72 3.46", "H -6.65 -2.80 3.06", "H -6.40 -4.11 4.23", "H -6.69 -4.48 2.53", "H -5.74 -6.05 3.41", "H -4.43 -4.91 5.25", "H -4.57 -6.66 5.51", "H -3.06 -5.96 4.89", "H -3.20 -7.50 2.63", "H -4.45 -8.21 3.66", "H -4.85 -7.72 2.02"], "nearest_atoms_of_the_slab": ["Cu 0.00 0.00 0.00", "Cu -4.37 -7.60 0.00", "Cu -0.03 -2.52 0.30", "Cu -4.35 -5.08 0.30", "Cu -4.38 0.00 0.01", "Cu 0.00 -7.60 0.00", "Cu -2.19 -3.80 0.01", "Cu -2.20 -1.26 0.01", "Cu -2.18 -6.34 0.01", "Cu 2.18 -3.81 0.02", "Cu -6.56 -3.80 0.02", "Cu -4.35 -2.51 0.08", "Cu -2.18 -8.86 0.00", "Cu -0.02 -5.09 0.07", "Cu -2.19 1.25 0.00", "Cu -6.56 -8.82 0.00", "Cu 2.19 1.22 0.00", "Cu -6.55 -1.29 0.03", "Cu 2.18 -6.32 0.03", "Cu -6.57 -6.31 0.02", "Cu 2.19 -1.28 0.03", "Cu -8.73 -5.06 0.04", "Cu 4.35 -2.54 0.04", "Cu -4.37 2.50 0.03", "Cu -0.01 -10.11 0.03"]}}, "as_the_other_functionals_relaxed_it": {"rev-vdW-DF2": {"lattice_longer_by_percent": 1.3, "binding": "2 of its Cu are each bonded to 2 Cu of the surface; 1 of its N is bonded to 1 Cu of the surface.", "bond_from_its_Cu_to_Cu_ang": 2.6}, "vdW-DF2": {"lattice_longer_by_percent": 5.4, "binding": "No atom of it is within bonding distance of the surface, and it has no ordinary hydrogen bond.", "distance_from_its_H_to_Cu_ang": 2.63}}, "orbital_levels_from_the_vacuum_eV": {"about": "An empty level within 1.2 eV of the vacuum is left out.", "r²SCAN+rVV10": {"free_adsorbate": {"highest_filled": -3.67}}}, "runs_below": "They are those on the slab with its adsorbate, and any that ran out of memory. The references' had like inputs, and are left out with their warnings. The first steps were stopped after six on purpose, which the DFT code can call a failure.", "run_times": ["relaxations with a learned potential, and not DFT (164 atoms): 69 s on one shared H100.", "search for poses with the learned potential PET-MAD-S 1.6.0 and D3 (164 atoms): 2,628 s on 16 vCPUs (AMD EPYC).", "r²SCAN+rVV10 first steps from several poses in the DFT code, 3 runs (164 atoms): 1,771 to 3,854 s each on 8 vCPUs (AMD EPYC).", "r²SCAN+rVV10 relaxation, 3 runs (164 atoms): 640 to 923 s each on 8 vCPUs (AMD EPYC).", "r²SCAN+rVV10 single point, 3 runs (164 atoms): 785 to 1,658 s each on 16 vCPUs (AMD EPYC, Intel Xeon).", "run in the DFT code that needed more memory, 3 runs: 40 to 82 s each on 8 vCPUs (AMD EPYC, Intel Xeon).", "rev-vdW-DF2 relaxation (164 atoms): 1,235 s on 8 vCPUs (AMD EPYC).", "rev-vdW-DF2 single point (164 atoms): 80 s on 32 vCPUs (AMD EPYC).", "vdW-DF2 relaxation (164 atoms): 761 s on 16 vCPUs (Intel Xeon).", "vdW-DF2 single point (164 atoms): 200 s on 32 vCPUs (AMD EPYC)."]}